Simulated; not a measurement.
{"formula": "Ba2BiCuS5", "space_group": "Cmc2_1", "property": "band gap", "method": {"name": "HSE06, without phonons or spin–orbit coupling", "program": "dft", "known_error": "In our tests on 44 magnetic insulators of 3d metals, HSE06 missed the measured gap, mostly an edge of absorption, by 0.7 eV on average, and was usually too wide."}, "notes": ["Whether the gap is direct is judged in the zone of the magnetic cell, which is 4 times as large as the crystal's primitive cell and folds its bands.", "Spin–orbit coupling, which is left out, may narrow or close this gap.", "In our tests on 266 insulators with bismuth, it took 0.45 eV off the gap in the median, and up to 1.7.", "HSE06 with spin–orbit coupling isn't set up here for magnets.", "The remaining notes are on the crystal's structure and ground state.", "r²SCAN+rVV10 can give a metal moments that are too large, or that the real one lacks, and can choose the wrong order."], "caution": "The crystal's structure or ground state is in some doubt; see the notes after the results.", "structure": {"cell": {"a": 4.167, "b": 17.708, "c": 12.677}, "sites": [["Ba", "4a", 0, 0.1138, 0], ["Ba", "4a", 0, 0.1287, 0.3598], ["Bi", "4a", 0, 0.1998, 0.6616], ["Cu", "4a", 0, 0.4522, 0.2743], ["S", "4a", 0, 0.0277, 0.7092], ["S", "4a", 0, 0.2937, 0.0159], ["S", "4a", 0, 0.3248, 0.3165], ["S", "4a", 0, 0.345, 0.6787], ["S", "4a", 0, 0.4908, 0.9345]], "relaxed_in": "r²SCAN+rVV10", "starting_structure": "a calculated one from the Alexandria database"}, "values": {"band_gap_eV": 0.49, "gap_type": "direct", "least_direct_gap_eV": 0.49, "band_gap_with_spin_orbit_eV": null, "sizes_of_the_largest_moments_within_atomic_spheres_μB": {"Cu": 0.52, "S": 0.34}}, "ground_state": {"method": "r²SCAN+rVV10", "program": "dft", "energy_above_hull_meV_per_atom": 102, "band_gap_eV": 0.0, "band_gap_with_spin_orbit_eV": 0.0, "magnetic_order": "antiferromagnetic", "kind_of_order_is_decided_in_this_method": false}, "notes_on_the_results": {"notes": ["The remaining notes are on the crystal's structure and ground state.", "The magnetic order is undecided, since the lowest states are too close to rank with confidence.", "In its magnetic order, a distortion shifts atoms by up to 0.03 Å, which is averaged out in the structure that is given."]}, "run_times": {"this_property": ["HSE06 single point with band energies, 2 runs (72 atoms, 4 k-points, spin-polarised): 6.3 min (bands at 2 k-points) and 10 min (bands at 5 k-points) on 32 vCPUs (AMD EPYC).", "PBEsol+U single point (72 atoms, 2 k-points, spin-polarised): 71 s on 4 vCPUs (AMD EPYC).", "HSE06 single point (72 atoms, 4 k-points, spin-polarised): 4.0 min on 32 vCPUs (AMD EPYC).", "Together these used 11 vCPU-hours."]}}